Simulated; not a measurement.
{"material": "amorphous Ge₃₅Si₂₀S₄₅", "family": "chalcogenide glasses", "design": {"Ge": 35, "As": 0, "Sb": 0, "Si": 20, "Ga": 0, "chalcogens": {"S": 100}}, "nominal_atomic_percent": {"Ge": 35, "Si": 20, "S": 45.0}, "method": "A learned potential (a NEP fitted to r²SCAN-D3) cooled 16 melts of about 400 atoms from 1400 K at 0.5 K/ps in LAMMPS. The melts were cooled under 0.1 GPa, which was then released. The densities and neighbours are the potential's, at 300 K, over the 16 that stayed amorphous. The mean coordination counts an atom's neighbours, which lie within 1.18 times the sum of the covalent radii. The neighbours are counted in the same way. The rest are means over small cells, which the potential quenched faster. r²SCAN-D3 in the DFT code relaxed the atoms without spin, in a cell whose volume the potential had set, and HSE06 was run on the result. A gap lies between a cell's highest filled and lowest empty levels at Γ. The gap without tail states leaves about four orbitals per hundred atoms out of each band. The formation energy is from the elements' crystals, with no correction. The quench is many orders of magnitude faster than any real melt's, and the glass has no hydrogen or pores, so a deposited film may be denser or lighter. This composition may crystallise or unmix when it is really melted. In tests r²SCAN-D3 lowered the potential's resting cells by 20 to 75 meV/atom, so the potential's structures are approximate.", "check_against_measurements": {"summary": "This method's density was compared with 44 bulk chalcogenide glasses. It was 5% low on average and 12% low at worst, and a change between any two was off by 4.4% (root mean square). Between like glasses of one series it did no better than keeping the volume of an atom constant. The error follows the composition, for a reason that is unchecked. Ge–As–Se glasses with at most 25% Ge and at least 60% Se were 6 to 10% too light and GeS₂ 12%, while selenides with 33 to 40% Ge were within 2%, glasses with Ga within about 3%, and tellurides 0 to 5% too light. The number density is the same quantity over the known mean mass, so it has the same errors. No deposited film was compared, and nor was any gap, formation energy or coordination number.", "properties": {"density": {"bar": "met", "least_change_taken_as_resolved": "13%"}, "number density": {"bar": "met", "least_change_taken_as_resolved": "13%"}}}, "density_g_per_cm3": {"mean": 2.702, "standard_error": 0.02}, "atoms_per_nm3": {"mean": 35.794, "standard_error": 0.268}, "mean_coordination": {"mean": 3.063, "standard_error": 0.004}, "formation_energy_ev_per_atom": {"mean": -0.251, "standard_error": 0.008}, "r2scan_gap_ev": {"mean": 0.718, "standard_error": 0.09}, "r2scan_gap_without_tail_states_ev": {"mean": 1.812, "standard_error": 0.078}, "hse06_gap_ev": {"mean": 1.02, "standard_error": 0.106}, "hse06_gap_without_tail_states_ev": {"mean": 2.223, "standard_error": 0.077}, "each_glass_density_g_per_cm3": [2.767, 2.815, 2.776, 2.642, 2.681, 2.655, 2.62, 2.832, 2.726, 2.761, 2.745, 2.615, 2.604, 2.581, 2.772, 2.646], "neighbours": {"Ge": {"Ge": {"number": 3.01, "distance_angstrom": 2.491}, "Si": {"number": 0.206, "distance_angstrom": 2.417}, "S": {"number": 0.579, "distance_angstrom": 2.339}}, "Si": {"Ge": {"number": 0.36, "distance_angstrom": 2.417}, "Si": {"number": 0.117, "distance_angstrom": 2.494}, "S": {"number": 3.591, "distance_angstrom": 2.138}}, "S": {"Ge": {"number": 0.451, "distance_angstrom": 2.339}, "Si": {"number": 1.596, "distance_angstrom": 2.138}}}, "small_cells": {"asked": 6, "relaxed": 6, "with_hse06": 6, "whose_relaxation_ended_early": 0, "with_crystalline_order": 0}, "run_times": ["a learned potential's quench at 0.5 K/ps in LAMMPS, 4 melts to a run, 4 runs (400 atoms): 5,236 to 5,360 s each on 4 vCPUs (AMD EPYC).", "a learned potential's quench of 6 small cells in LAMMPS (80 atoms): 155 s on 4 vCPUs (AMD EPYC).", "r²SCAN-D3 relaxation, 6 runs (80 atoms): 80 to 170 s each on 16 vCPUs (AMD EPYC, Intel Xeon).", "r²SCAN-D3 single point, 6 runs (80 atoms): 8 to 28 s each on 16 vCPUs (AMD EPYC, Intel Xeon).", "HSE06 single point, 6 runs (80 atoms): 16 to 38 s each on 16 vCPUs (AMD EPYC)."]}